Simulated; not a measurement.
{"formula": "Ca3Ir8B6", "space_group": "Fmmm", "property": "relaxed structure and formation energy", "method": {"name": "r²SCAN", "program": "our DFT code", "known_error": "On alloys and other crystals with few anions or none in our tests, it missed measured formation enthalpies by 0.05 eV per atom and volumes by 1.5% on average. Its competing phases and elements may have used any of our builds. Put on one zero, their energies agreed within 0.13 meV per atom in nine of ten, but about one magnetic run in fifty ended in another state."}, "notes": ["A learned potential took the relaxation's first steps, and DFT finished it. No distortion of lower symmetry was looked for, except any that an order of spins or orbitals brings, so the crystal may be unstable against one.", "The values with spin–orbit coupling rest on a further run, with no atom moved. All the others leave it out. In our tests on six compounds, our DFT code and VASP differed by 0.01 eV per atom on average in the coupling's effect on the formation energy.", "The hull is built from a list of measured and predicted phases of these elements, in the same method. Most of those were relaxed by a learned potential and then loosely by DFT, which in a few left the potential's cell as it was.", "In our tests the cohesive energies of 22 transition metals missed by 0.4 eV per atom on average, and a compound carries its elements' errors in proportion.", "The states at the Fermi level are averaged over about 0.1 eV.", "A label such as Ca1 counts that element's sites, in the structure's order.", "The formation energy is relative to fcc Ca, fcc Ir and α-rhombohedral B.", "Our list of phases has no other structure of this formula, so none was compared."], "structure": {"cell": {"a": 5.536, "b": 9.766, "c": 17.113}, "sites": [["Ca", "4a", 0, 0, 0], ["Ca", "8i", 0, 0, 0.1791], ["Ir", "8f", 0.25, 0.25, 0.25], ["Ir", "8i", 0, 0, 0.4139], ["Ir", "16j", 0.25, 0.25, 0.0848], ["B", "8h", 0, 0.3318, 0], ["B", "16m", 0, 0.1572, 0.3275]], "relaxed_in": "r²SCAN", "before_relaxation": {"source": "a guess, made by putting other elements into another crystal's structure, and relaxing or resizing it with learned potentials", "space_group": "Fmmm", "cell": {"a": 5.537, "b": 9.779, "c": 17.063}, "sites": [["Ca", "4a", 0, 0, 0], ["Ca", "8i", 0, 0, 0.1787], ["Ir", "8f", 0.25, 0.25, 0.25], ["Ir", "8i", 0, 0, 0.4135], ["Ir", "16j", 0.25, 0.25, 0.0848], ["B", "8h", 0, 0.3322, 0], ["B", "16m", 0, 0.1596, 0.3288]]}}, "values": {"formation_energy_eV_per_atom": -0.702, "energy_above_hull_meV_per_atom": 0, "cohesive_energy_eV_per_atom": 6.61, "band_gap_eV": 0.0, "states_at_fermi_level_per_eV_per_atom": 0.19, "unenhanced_sommerfeld_coefficient_mJ_per_K2_per_mol_of_atoms": 0.44, "density_g_per_cm3": 12.37, "volume_Å3_per_atom": 13.61, "magnetic_order": "none", "formation_energy_with_spin_orbit_eV_per_atom": -0.683, "band_gap_with_spin_orbit_eV": 0.0, "states_at_fermi_level_with_spin_orbit_per_eV_per_atom": 0.19, "dimensions_of_bonding": 3, "is_polar": false, "nearest_neighbours_Å": {"Ir–B": 2.12, "Ca–B": 2.97, "Ca–Ca": 3.06}, "neighbours": {"Ca1": "2 Ca at 3.06 Å, 12 Ir (4 at 3.14 and 8 at 3.16 Å) and 6 B (4 at 3.22 and 2 at 3.24 Å)", "Ca2": "6 B (2 at 2.97 and 4 at 3.17 Å), 10 Ir (4 at 3.06, 2 at 3.19 and 4 at 3.24 Å) and 1 Ca at 3.06 Å [2 more B at 3.35 Å]", "Ir1": "4 B at 2.12 Å, 4 Ir (2 at 2.77 and 2 at 2.83 Å) and 4 Ca at 3.06 Å", "Ir2": "4 B (2 at 2.13 and 2 at 2.21 Å), 5 Ir (4 at 2.81 and 1 at 2.95 Å) and 4 Ca (2 at 3.14 and 2 at 3.19 Å)", "Ir3": "4 B (2 at 2.16 and 2 at 2.23 Å), 6 Ir at 2.77 to 2.90 Å and 4 Ca (2 at 3.16 and 2 at 3.24 Å)", "B1": "6 Ir (4 at 2.16 and 2 at 2.21 Å) and 3 Ca (2 at 3.22 and 1 at 3.24 Å)", "B2": "5 Ir (2 at 2.12, 1 at 2.13 and 2 at 2.23 Å) and 3 Ca (1 at 2.97 and 2 at 3.17 Å)"}, "lowest_mixture_of_other_formulas": [{"formula": "CaIr3B2", "space_group": "P6/mmm", "share_of_atoms": 0.706, "formation_energy_eV_per_atom": -0.652, "structure_is_by_analogy": true}, {"formula": "CaIr2B2", "space_group": "Fddd", "share_of_atoms": 0.294, "formation_energy_eV_per_atom": -0.779, "structure_is_from": "the Materials Project"}], "energy_above_that_mixture_meV_per_atom": -12}, "notes_on_the_results": {"notes": ["The relaxed crystal is itself among the listed phases, one built by analogy with a form of Ca₃Rh₈B₆.", "No lower state came from starting with parallel spins.", "Its electrons could fill whole bands, but these overlap the next by at least 1.08 eV."]}, "run_times": {"relaxation_and_ground_state": ["The learned potential PET-MAD, first guess at the structure, which DFT may not use (17 atoms): 10 s on 4 vCPUs (AMD EPYC).", "Our DFT code, r²SCAN single point, 2 runs (17 atoms): 18 s (160 k-points, light settings) and 19 s (48 k-points, spin-polarised) on 4 vCPUs (AMD EPYC).", "Our DFT code, r²SCAN single point, 3 runs (17 atoms): from 8 s (160 k-points, spin-polarised, light settings) to 13 s (375 k-points) on 16 vCPUs (AMD EPYC), summing to 33 s.", "Our DFT code, r²SCAN relaxation (17 atoms, 192 k-points, 6 steps): 15 s on 16 vCPUs (AMD EPYC).", "Our DFT code, r²SCAN single point with band energies (17 atoms, 192 k-points, bands at 200 k-points): 23 s on 16 vCPUs (AMD EPYC).", "Our DFT code, r²SCAN single point with density of states (17 atoms, 81 k-points, 648-point k-mesh for the density of states): 16 s on 16 vCPUs (AMD EPYC).", "Our DFT code, r²SCAN+SOC single point with density of states (17 atoms, 81 k-points, 648-point k-mesh for the density of states): 41 s on 16 vCPUs (AMD EPYC).", "Together these used 37 vCPU-minutes."]}}